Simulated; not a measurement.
{"formula": "Cs5BiH2", "space_group": "Cmcm", "property": "Bader charges", "method": {"name": "r²SCAN+rVV10, with Bader's analysis of the density", "program": "our DFT code", "known_error": "In our tests on over 100 crystals, our DFT code's and VASP's mean charges of an element differed by 0.01 e in the median, and by about 0.3 e at most, in perchlorates, where our DFT code's match a calculation with all the electrons."}, "notes": ["Sites are numbered by element in the order of the structure's list, and are given only where an element's atoms differ by 0.05 e or more.", "A Bader charge is not an oxidation state: in a salt it's usually smaller, and in an alloy it also counts how the atoms share the space.", "Our own script averages the atoms' charges, and gives any maximum of the density on a bond between two like atoms of a non-metal or metalloid to those atoms.", "The values leave out spin–orbit coupling.", "The remaining notes are on the crystal's structure and ground state.", "Without spin–orbit coupling, the gap in r²SCAN+rVV10 of a compound of Pb, Bi or Po can be far wider than the real one, as it is in PbTe and Bi₂Te₃.", "With spin–orbit coupling a gap in r²SCAN+rVV10 is usually too narrow, so it needn't be nearer the real one than the gap without."], "structure": {"cell": {"a": 6.502, "b": 14.157, "c": 15.276}, "sites": [["Cs", "4c", 0, 0.2068, 0.25], ["Cs", "8f", 0, 0.0445, 0.6214], ["Cs", "8f", 0, 0.3522, 0.5315], ["Bi", "4c", 0, 0.4938, 0.25], ["H", "8f", 0, 0.1553, 0.0458]], "relaxed_in": "r²SCAN+rVV10", "starting_structure": "a calculated one from the Alexandria database"}, "values": {"mean_charges_e": {"Cs": 0.67, "Bi": -1.84, "H": -0.76}, "charges_of_unlike_sites_e": {"Cs1": 0.68, "Cs2": 0.64, "Cs3": 0.7}, "mean_basin_volumes_Å3": {"Cs": 45.0, "Bi": 79.4, "H": 19.4}}, "ground_state": {"method": "r²SCAN+rVV10", "program": "our DFT code", "energy_above_hull_meV_per_atom": 43, "magnetic_order": "none"}, "notes_on_the_results": {"notes": ["The basins leave out 2% of the cell, where the density is under 0.001 electrons per bohr³."]}, "run_times": {"this_property": ["Our DFT code, r²SCAN+rVV10 single point with Bader charges (16 atoms, 81 k-points): 24 s on 16 vCPUs (Intel Xeon)."]}}